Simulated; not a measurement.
{"formula": "RbTiCl3", "space_group": "C2/m", "property": "band gap", "method": {"name": "HSE06, without phonons or spin–orbit coupling", "program": "dft", "known_error": "In our tests on 44 magnetic insulators of 3d metals, HSE06 missed the measured gap, mostly an edge of absorption, by 0.7 eV on average, and was usually too wide."}, "notes": ["Those differ slightly, which adds to the error of any difference between the runs, and can by itself fail a check.", "Whether the gap is direct is judged in the zone of the magnetic cell, which is twice as large as the crystal's primitive cell and folds its bands.", "HSE06 can hold up moments and open a false gap in a compound that is really a metal, as many with one d electron or a mixed valence are.", "The remaining notes are on the crystal's structure and ground state.", "r²SCAN+U+rVV10 can choose the wrong magnetic order, or give one to a crystal that really has none.", "With a U, an order of the d orbitals can distort a crystal far more than it really does."], "caution": "The crystal's structure or ground state is in some doubt; see the notes after the results.", "values": {"band_gap_eV": 2.33, "gap_type": "indirect", "least_direct_gap_eV": 2.39, "sizes_of_the_largest_moments_within_atomic_spheres_μB": {"Ti": 1.59}}, "structure": {"cell": {"a": 12.185, "b": 7.007, "c": 6.261, "beta": 97.04}, "sites": [["Rb", "4i", 0.335, 0, 0.2557], ["Ti", "2a", 0, 0, 0], ["Ti", "2c", 0, 0, 0.5], ["Cl", "4i", 0.1661, 0, 0.7913], ["Cl", "8j", 0.0831, 0.2477, 0.2744]], "relaxed_in": "r²SCAN+U+rVV10 (U = 1.4 eV on Ti)", "starting_structure": "a calculated one from the Materials Project"}, "ground_state": {"method": "r²SCAN+U+rVV10", "program": "dft", "energy_above_hull_meV_per_atom": 19, "band_gap_eV": 1.84, "magnetic_order": "antiferromagnetic", "kind_of_order_is_decided_in_this_method": false}, "notes_on_the_results": {"notes": ["The remaining notes are on the crystal's structure and ground state.", "The crystal's relaxation began in space group P6_3/mmc with 10 atoms in the primitive cell, and didn't keep that symmetry.", "The crystal lies 19 meV per atom above another structure of this formula, one from our own calculations in space group C2/c.", "The magnetic order is undecided, since the lowest states are too close to rank with confidence.", "The gap depends on the order: in r²SCAN+U+rVV10 and on the same k-points, another state, with a net moment of 2.0 μB per formula unit, has a gap that is 0.10 eV narrower."]}, "run_times": {"this_property": ["HSE06 single point with band energies (20 atoms, 18 k-points, bands at 8 k-points, spin-polarised): 62 s on 32 vCPUs (AMD EPYC).", "PBEsol+U single point, 2 runs (20 atoms, 6 k-points, spin-polarised): 10 to 15 s each on 4 vCPUs (AMD EPYC).", "PBEsol+U search for the lowest filling of the orbitals (20 atoms, 6 k-points, spin-polarised, light settings): 2.1 min on 4 vCPUs (AMD EPYC).", "HSE06 single point with band energies (20 atoms, 18 k-points, bands at 8 k-points, spin-polarised): 7.5 min on 32 vCPUs (AMD EPYC).", "Together these used 4.7 vCPU-hours."]}}